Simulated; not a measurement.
{"series": "CH3N(C)CH*, on the clean faces of conductors", "what_changes": "the face", "about": "These values are gathered from the members' own records, and the series may have further members that aren't given here. A pair of members is compared in the methods that have both. The methods disagree on it if two put it in opposite orders, each by more than any stated margin, and it's otherwise too close to tell if one is within that margin. Signs are counted likewise. A percentage is null where the mean size is within the margin. Agreement between methods doesn't show that they're right.", "quantities": [{"quantity": "the energy of 3 CH4(g) + NH3(g) → CH3N(C)CH* + 5.5 H2(g), in eV", "methods_and_checks": ["Plane-wave PAW DFT. rev-vdW-DF2 made the structures and vibrations, from starts that learned potentials proposed, and r²SCAN+rVV10, optB88-vdW and RPBE are single points on those structures. optB88-vdW is close kin to rev-vdW-DF2, so their agreement shows little, and RPBE has no dispersion, so it binds large fragments too weakly. A star marks what is adsorbed. Each fragment is alone in its cell on a clean face, where a film that grows is crowded and rough. Energies are electronic, with no zero-point energy unless they say so. Against 9 binding energies of H, O and small molecules on Ru, Rh and Ir, derived from measurements, the mean absolute error was 0.33 eV (29% of the mean size) in rev-vdW-DF2, 0.49 (43%) in r²SCAN+rVV10, 0.33 (29%) in optB88-vdW and 0.29 (25%) in RPBE. In rev-vdW-DF2, all of them were too strong. RPBE's error is mostly that of NH₃ and two alkanes, which it binds too weakly or not at all. In rev-vdW-DF2, 7 differences between them of over 0.2 eV (0.61 on average) were 25% off, and 100% had the right sign. So rev-vdW-DF2 missed our pass mark (0.2 eV and 25%, with differences under 50% off and 85% right in sign). Trends between faces are barely tested. No measured case had a halogen, a precursor or a large ligand, or was on Mo or a compound."], "members": [{"member": "Co(0001)", "rev-vdW-DF2": 3.9, "r²SCAN+rVV10": 4.73, "optB88-vdW": 3.98, "RPBE": 5.58}, {"member": "Ni(111)", "rev-vdW-DF2": 3.97, "r²SCAN+rVV10": 4.6, "optB88-vdW": 4.03, "RPBE": 5.52}, {"member": "Rh(111)", "rev-vdW-DF2": 3.49, "r²SCAN+rVV10": 3.86, "optB88-vdW": 3.52, "RPBE": 4.84}, {"member": "Ru(0001)", "rev-vdW-DF2": 3.05, "r²SCAN+rVV10": 3.38, "optB88-vdW": 3.17, "RPBE": 4.61}, {"member": "W(110)", "rev-vdW-DF2": 2.3, "r²SCAN+rVV10": 2.55, "optB88-vdW": 2.38, "RPBE": 3.73}], "agreement": {"margin": 0.05, "all methods but RPBE": {"on_each_member's_sign": {"agree": 5, "disagree": 0}, "on_each_pair's_order": {"agree": 9, "disagree": 1}}, "all methods": {"on_each_member's_sign": {"agree": 5, "disagree": 0}, "on_each_pair's_order": {"agree": 9, "disagree": 1}}, "r²SCAN+rVV10 against rev-vdW-DF2": {"on_each_member's_sign": {"agree": 5, "disagree": 0}, "on_each_pair's_order": {"agree": 9, "disagree": 1}, "mean_difference": 0.482, "mean_absolute_difference_as_percent_of_the_mean_size": 14.4, "mean_absolute_difference_in_changes_between_members_as_percent_of_their_mean_size": 34.8}, "optB88-vdW against rev-vdW-DF2": {"on_each_member's_sign": {"agree": 5, "disagree": 0}, "on_each_pair's_order": {"agree": 9, "disagree": 0, "too_close_to_tell": 1}, "mean_difference": 0.074, "mean_absolute_difference_as_percent_of_the_mean_size": 2.2, "mean_absolute_difference_in_changes_between_members_as_percent_of_their_mean_size": 4.8}, "RPBE against rev-vdW-DF2": {"on_each_member's_sign": {"agree": 5, "disagree": 0}, "on_each_pair's_order": {"agree": 9, "disagree": 1}, "mean_difference": 1.51, "mean_absolute_difference_as_percent_of_the_mean_size": 45.3, "mean_absolute_difference_in_changes_between_members_as_percent_of_their_mean_size": 18.9}}}]}